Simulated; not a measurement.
{"step": "CH2CHO* + O* → CH2CO* + OH*", "face": "Mo(110)", "about": "Part of a network of reactions for the thermal atomic layer deposition of Mo on itself. The slab was cut from the crystal at rev-vdW-DF2's lattice (a = 3.149 Å), and is 6.7 Å thick, with its lowest 50% of atoms held. In rev-vdW-DF2's tests of this slab with Cl, CO and an adatom, a finer k-mesh than the energies' moved an energy of adsorption by up to 0.03 eV (1.5%), a wider cell (where the site was the same) by 0.02 eV (0.8%), and more held layers by 0.02 eV (0.9%), where the percentages are of those energies' mean size. ", "method": "Plane-wave PAW DFT in our DFT code. rev-vdW-DF2 made the structures and vibrations, from starts that learned potentials proposed, and r²SCAN+rVV10, optB88-vdW and RPBE are single points on those structures. optB88-vdW is close kin to rev-vdW-DF2, so their agreement shows little, and RPBE has no dispersion, so it binds large fragments too weakly. A star marks what is adsorbed. Each fragment is alone in its cell on a clean face, where a film that grows is crowded and rough. Energies are electronic, with no zero-point energy unless they say so. The slab is Mo64, with its lowest 32 atoms held, in a cell of 1.12 nm² by 22.5 Å, with a dipole correction. Its k-mesh is 2×2 shifted for structures and 3×3 for energies, which are extrapolated from a Gaussian smearing of 0.2 eV. Each energy had a search for lower electronic states. rev-vdW-DF2's also tested for a magnet, and the other methods have spin only where it found one. Wavenumbers are with the slab held still, so by the reduced mass the stretch of a bond to one of its atoms is too low, by up to about half where that atom is much the lighter. Reactants and products are each at their lowest found, and apart, from runs that aren't among those timed here. Atoms count as bonded within 1.22 times the sum of their covalent radii plus 0.1 Å, and hollows of different stacking aren't told apart.", "search": "The learned potential PET-MAD began 18 scans and 40 guesses with the bonds half made, and refined the lowest, which it also tried at 24 other places. Another learned potential climbed from 32 copies of the lowest tops. DFT tried 4 of the lowest paths, and a lower one may exist. Moves between sites and conformers are taken to be faster than the step. One calculator jumped between all these structures, which is the likely cause of any warning on its trajectory's energy.", "known_errors": ["Against 15 barriers of small molecules on Ru, Rh, Ir and NiAl, derived from measurements (three are those of functionals that match molecular beams, one of them RPBE), the mean absolute error was 0.41 eV (46% of the mean size) in rev-vdW-DF2, 0.50 (55%) in r²SCAN+rVV10, 0.35 (39%) in optB88-vdW and 0.16 (18%) in RPBE. On average rev-vdW-DF2 put the 7 from the gas 0.56 eV (77%) too low, the 5 splittings on the surface 0.29 eV (31%) too low and the 3 recombinations 0.28 eV (22%) too high. In rev-vdW-DF2, 29 differences between them of over 0.2 eV (0.87 on average) were 58% off, and 86% had the right sign. So rev-vdW-DF2 missed our pass mark (0.2 eV and 25%, with differences under 50% off and 85% right in sign). RPBE met it. Trends between faces are barely tested. No measured case had a halogen, a precursor or a large ligand, or was on Mo or a silicide.", "A random 162 steps were searched again on PET-MAD alone, about three times as hard and from another seed. In rev-vdW-DF2 its top was over 0.1 eV lower (about 14% of a typical barrier) in 24, and that much higher in 11. Only 10 of the lower ones were converged saddles that lead to the products, and those were at most 0.5 eV lower.", "As a test of the program alone, VASP made r²SCAN+rVV10 single points on the same structures for 1099 steps of smaller fragments without spin. Its barriers differed from our DFT code's by a mean 0.004 eV (0.6% of their mean size), and by at most 0.03."], "outcome": "The top is a saddle that was converged on DFT's forces, with a negative curvature along its mode. DFT relaxations from its two sides gave the structures before and after it. Those could stop at 0.05 eV/Å, so either may be a shelf and no true minimum.", "top_above_the_reactants_eV": {"rev-vdW-DF2": 1.61, "r²SCAN+rVV10": 1.69, "optB88-vdW": 1.66, "RPBE": 1.64, "range": "0.08 eV, 5% of their mean size (0.08 eV without RPBE)"}, "reaction_energy_eV": {"rev-vdW-DF2": 0.84, "r²SCAN+rVV10": 0.85, "optB88-vdW": 0.83, "RPBE": 0.82, "range": "0.03 eV, 4% of their mean size (0.02 eV without RPBE)", "signs": "agree"}, "rates": {"about": "By transition-state theory, at kT/h over the highest in free energy of the top and the two sides, with no tunnelling, diffusion or count of equivalent paths. Where two fragments meet, a constant is per site, and is to be multiplied by both coverages. The adsorbate's atoms vibrate harmonically on a rigid slab, with imaginary modes and those under 50 cm⁻¹ raised to that, which understates the entropy of what is loosely bound.", "°C": [200, 300, 400], "forward": {"rev-vdW-DF2_zero_point_change_to_the_top_eV": -0.13, "rev-vdW-DF2_prefactor_over_the_top_at_300_°C_per_s": "8.8e+12", "log10_rate_constant_per_s": {"rev-vdW-DF2": [-2.9, -0.1, 1.9], "r²SCAN+rVV10": [-3.7, -0.8, 1.3], "optB88-vdW": [-3.4, -0.5, 1.6], "RPBE": [-3.2, -0.3, 1.7], "range": [0.8, 0.7, 0.6], "range_without_RPBE": [0.8, 0.7, 0.6]}}, "backward": {"rev-vdW-DF2_zero_point_change_to_the_top_eV": -0.13, "rev-vdW-DF2_prefactor_over_the_top_at_300_°C_per_s": "4.8e+12", "log10_rate_constant_per_s": {"rev-vdW-DF2": [5.8, 7.0, 7.9], "r²SCAN+rVV10": [5.0, 6.4, 7.3], "optB88-vdW": [5.2, 6.5, 7.4], "RPBE": [5.3, 6.6, 7.5], "range": [0.8, 0.6, 0.6], "range_without_RPBE": [0.8, 0.6, 0.6]}}}, "in_rev-vdW-DF2": {"apart": {"CH2CHO*": "C to 2 Mo (×2); H to 1 Mo; O to 2 Mo", "O*": "O to 3 Mo", "CH2CO*": "C to 1 Mo; C to 3 Mo; O to 2 Mo", "OH*": "O to 3 Mo"}, "along_the_path": {"before": {"eV_against_the_top_on_the_structures_mesh": -1.15, "parting_C4–H5_Å": 1.12, "forming_H5–O7_Å": 2.32, "bonded": "C to 1 Mo; C to 3 Mo; O to 2 Mo; O to 3 Mo"}, "top": {"eV_against_the_top_on_the_structures_mesh": 0.0, "parting_C4–H5_Å": 1.57, "forming_H5–O7_Å": 1.28, "bonded": "C to 1 Mo; C to 3 Mo; H to 1 Mo; O to 2 Mo; O to 3 Mo"}, "after": {"eV_against_the_top_on_the_structures_mesh": -0.73, "parting_C4–H5_Å": 3.04, "forming_H5–O7_Å": 0.97, "bonded": "C to 1 Mo; C to 3 Mo; O to 2 Mo; O to 3 Mo"}}, "at_the_top": {"bonds_to_the_slab_Å": {"C1–Mo(s)": [2.35], "C4–Mo(s)": [2.16, 2.44, 2.68], "H5–Mo(s)": [1.94], "O6–Mo(s)": [2.13, 2.25], "O7–Mo(s)": [2.07, 2.14, 2.25]}, "own_bonds_Å": {"C1–H2": 1.09, "C1–H3": 1.09, "C1–C4": 1.42, "C4–O6": 1.4}, "bader_charge_e": -1.89, "bader_charges_e": {"C1": -0.21, "H2": 0.05, "H3": 0.05, "C4": 0.01, "H5": 0.36, "O6": -1.07, "O7": -1.09}, "work_function_eV": {"clean": 4.84, "with_it": 4.69}, "d_band_centre_of_the_bonded_atoms_when_clean_eV": -0.21, "largest_move_of_a_slab_atom_Å": 0.14, "wavenumbers_cm-1": "1531i 175 210 231 308 319 348 362 457 465 544 599 805 832 999 1054 1231 1404 1483 3020 3105", "structure_Å": "C1 0.00 0.00 2.39; H2 0.99 0.31 2.74; H3 -0.51 -0.76 2.99; C4 -0.78 0.94 1.67; H5 0.07 2.24 1.79; O6 -2.18 0.81 1.68; O7 1.05 2.95 1.37; Mo(s) 0.43 -0.51 0.14; Mo(s) -0.52 2.19 -0.06; Mo(s) -2.31 -0.53 0.03; Mo(s) -3.20 2.06 0.11; Mo(s) 2.33 2.03 0.02; Mo(s) 1.27 4.64 0.08"}}, "run_times": ["a search for a fragment's poses with the learned potential PET-MAD (70 atoms): 243 s on 16 vCPUs (AMD EPYC).", "a search for a step's saddles with the learned potential PET-MAD (71 atoms): 1,457 s on 16 vCPUs (AMD EPYC).", "rev-vdW-DF2 search for a saddle and its ends in our DFT code, with the learned potential PET-MAD choosing the steps, 2 runs (71 atoms): 555 to 973 s each on 16 vCPUs (AMD EPYC).", "rev-vdW-DF2 relaxation of a slab in our DFT code (64 atoms): 29 s on 16 vCPUs (AMD EPYC).", "rev-vdW-DF2 single point on a slab in our DFT code, with a search for lower electronic states, 3 runs (64 to 71 atoms): 19 to 352 s each on 16 vCPUs (AMD EPYC).", "r²SCAN+rVV10 single point on a slab in our DFT code, with a search for lower electronic states, 2 runs (64 to 71 atoms): 123 to 212 s each on 16 vCPUs (AMD EPYC).", "optB88-vdW single point on a slab in our DFT code, with a search for lower electronic states, 2 runs (64 to 71 atoms): 37 to 85 s each on 16 vCPUs (AMD EPYC).", "RPBE single point on a slab in our DFT code, with a search for lower electronic states, 2 runs (64 to 71 atoms): 32 to 63 s each on 16 vCPUs (AMD EPYC, Intel Xeon).", "searches for saddles and their ends with a learned potential, and not DFT (71 atoms): 19 s on one shared H100.", "rev-vdW-DF2 force constants of an adsorbate by finite differences in our DFT code, 2 runs (71 atoms): 354 to 465 s each on 16 vCPUs (AMD EPYC)."]}